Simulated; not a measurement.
{"formula": "AuTeI3", "space_group": "P1", "property": "orbital make-up of the electronic states", "method": {"name": "r²SCAN+rVV10, with Löwdin's projections of the states", "program": "our DFT code", "known_error": "In our tests on 61 crystals, our DFT code and VASP agreed within 0.05 eV on a centre and 1 point on a share nine times in ten, but another choice of orbitals often changes a share by 10 to 60% of itself, and typically moves a centre by 0.1 eV, or by 0.3 for an early metal's d and 0.7 for a metal's p."}, "notes": ["Our DFT code projects the states on free atoms' orbitals, made orthogonal by Löwdin's method, and our own script averages over energy, so counts and shares are approximate.", "A shell's centre is the mean energy of the middle 80% of its filled states, over all its element's atoms, and its marks are the means around their 10% and 90% points. Its count includes its share of the bonds, so a formally empty shell has one too.", "Energies are from the valence-band top, and states are counted down to −12 eV, or −17 for Te 5s, Te 5p and I 5p. A shell may have gaps between its marks, so its centre is a mean and needn't be a level. Weight in a distant band can pull a mark far out, and the centre too.", "The shares of the highest filled and the lowest empty state are means over any states that are degenerate with them. Those within 0.3 eV can differ, since a flatter band nearby can outweigh that state.", "The rest of the states lies in shells that aren't named, such as most elements' outer s, or in no orbital, as between the atoms. Most metals' empty p shells aren't projected on, so their neighbours' counts and shares take in part of that weight.", "These states are calculated without spin–orbit coupling, which would split Au 5d, I 5p and Te 5p.", "The remaining notes are on the crystal's structure and ground state.", "With spin–orbit coupling a gap in r²SCAN+rVV10 is usually too narrow, so it needn't be nearer the real one than the gap without."], "caution": "The crystal's structure or ground state is in some doubt; see the notes after the results.", "structure": {"cell": {"a": 4.4, "b": 8.712, "c": 11.188, "alpha": 95.88, "beta": 110.97, "gamma": 101.75}, "sites": [["Au", "1a", 0, 0, 0], ["Au", "1a", 0.4829, 0.8649, 0.3277], ["Te", "1a", -0.0477, 0.2907, 0.6757], ["Te", "1a", 0.2739, 0.4058, 0.5032], ["I", "1a", -0.1777, 0.5792, 0.352], ["I", "1a", 0.2221, 0.7604, 0.0767], ["I", "1a", 0.1247, 0.1527, 0.299], ["I", "1a", 0.3197, 0.6325, 0.7565], ["I", "1a", 0.7521, 0.2322, 0.9226], ["I", "1a", 0.7589, 0.9435, 0.5834]], "relaxed_in": "r²SCAN+rVV10", "starting_structure": "a calculated one from the Alexandria database"}, "values": {"filled_shells": {"Au 5d": {"electrons_per_atom": 9.7, "centre_eV": -2.82, "lower_mark_eV": -4.3, "upper_mark_eV": -1.3}, "Te 5s": {"electrons_per_atom": 2.0, "centre_eV": -11.4, "lower_mark_eV": -13.9, "upper_mark_eV": -5.8}, "Te 5p": {"electrons_per_atom": 3.6, "centre_eV": -3.49, "lower_mark_eV": null, "upper_mark_eV": -0.8}, "I 5p": {"electrons_per_atom": 5.2, "centre_eV": -2.25, "lower_mark_eV": -4.8, "upper_mark_eV": -0.7}}, "shares_within_0.3_eV_of_the_valence_band_top_percent": {"I 5p": 59, "Te 5p": 19, "Au 5d": 15, "Te 5s": 1, "the rest": 6}, "shares_within_0.3_eV_of_the_conduction_band_bottom_percent": {"Te 5p": 50, "I 5p": 38, "Au 5d": 4, "Te 5s": 1, "the rest": 6}, "shares_of_the_highest_filled_state_percent": {"I 5p": 63, "Au 5d": 16, "Te 5p": 14, "Te 5s": 1, "the rest": 6}, "shares_of_the_lowest_empty_state_percent": {"Te 5p": 47, "I 5p": 41, "Au 5d": 4, "Te 5s": 1, "the rest": 7}}, "ground_state": {"method": "r²SCAN+rVV10", "program": "our DFT code", "energy_above_hull_meV_per_atom": 91, "magnetic_order": "none"}, "notes_on_the_results": {"notes": ["Part of Te 5p lies far down, among the s bands, which pull its lower mark down to −7.5 eV, so that isn't given as a value.", "The remaining notes are on the crystal's structure and ground state.", "The crystal's relaxation moved far from the starting structure.", "In our tests on compounds of Rh, Ir, Pd, Pt or Au with oxygen or a halogen, so narrow a gap in r²SCAN+rVV10 was typically 45 to 65% narrower than HSE06's, which may itself be too wide."]}, "run_times": {"this_property": ["Our DFT code, r²SCAN+rVV10 single point with density of states (10 atoms, 54 k-points, 546-point k-mesh for the density of states): 2.2 min on 16 vCPUs (Intel Xeon)."]}}